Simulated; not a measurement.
{"formula": "In3AlSb4", "space_group": "I-42m", "property": "point defect", "of": {"defect": "Mg on Al's site"}, "method": {"name": "r²SCAN+rVV10 supercell at one k-point, searched from several starting structures in PBEsol, corrected for its size, and set against HSE06's band edges", "program": "VASP 6.6.1, with our DFT code for the band edges and the permittivity, and pydefect 0.10.1 for the correction", "known_error": "Twenty-four acceptors' levels were 0.26 eV from measured ones on average, and mostly too deep; formation energies were 0.5 eV off for Schottky and Frenkel pairs, nearly all in halides, and a like calculation of neutral oxygen vacancies was 0.8 eV off."}, "notes": ["Charges from +1 to −1 were calculated, in a supercell of 48 atoms whose images lie 12.0 Å apart. There, at one mean-value k-point, away from Γ, VASP relaxed eight defect structures with PBEsol, and then, with r²SCAN+rVV10, the best at each charge that the defect held. A relaxation stops, often at its first step in the second functional, once it is predicted to gain under 4 meV more in the first or 8 meV in the second, and that gain is counted. One that runs out of steps may have up to 50 meV left. The size correction (after Kumagai and Oba) uses a static permittivity of 15.1 to 15.2 by axis.", "Only the nearest neighbours are listed, so longer bonds may be left out.", "The remaining notes are on the crystal's structure and ground state.", "Without spin–orbit coupling, a narrow gap in r²SCAN+rVV10 of a compound of Sb, Te, Hg or Tl can be too wide as well as too narrow.", "With spin–orbit coupling a gap in r²SCAN+rVV10 is usually too narrow, so it needn't be nearer the real one than the gap without."], "values": {"host_band_gap_eV": 0.83, "stable_charges": [0, -1], "transition_levels": [{"charges": "0/-1", "above_valence_band_eV": 0.02, "below_conduction_band_eV": 0.81, "kind": "shallow acceptor"}], "formation_energy_with_fermi_level_at_valence_band_top_eV": {"0": 0.7, "-1": 0.72}, "formation_energy_with_fermi_level_in_mid_gap_eV": 0.31, "growth_for_these_energies": {"favours_the_defect": "most", "chemical_potentials_from_elements_at_0_K_eV": {"Mg": -0.82, "Al": -0.48}, "in_equilibrium_with": ["elemental Sb", "solid InSb from the Materials Project", "solid InAlSb₂ from Alexandria", "solid Mg₃Sb₂ from the Materials Project"]}}, "structure": {"cell": {"a": 6.425, "c": 12.845}, "sites": [["In", "2a", 0, 0, 0], ["In", "4d", 0, 0.5, 0.25], ["Al", "2b", 0, 0, 0.5], ["Sb", "8i", 0.2395, 0.2395, 0.3792]], "relaxed_in": "r²SCAN+rVV10", "starting_structure": "a guess, made by putting other elements into another crystal's structure, and relaxing or resizing it with learned potentials"}, "ground_state": {"method": "r²SCAN+rVV10", "program": "our DFT code", "energy_above_hull_meV_per_atom": 1, "magnetic_order": "none"}, "notes_on_the_results": {"notes": ["Aligned by the mean electrostatic potential, HSE06's valence-band top lies 0.15 eV below r²SCAN+rVV10's, and its conduction-band bottom 0.10 eV above r²SCAN+rVV10's, whose gap is 0.59 eV with the supercell's settings. These values leave out spin–orbit coupling, which narrows the ground state's gap by 0.22 eV. Unless it is said below, a deep level stays put while those edges move, so its depth changes by that edge's shift.", "The level (0/−1) is shallow: no deeper state of its hole was found by a search that began in PBEsol, and a hydrogen-like model with a calculated band mass of 0.31 free-electron masses binds it by roughly 0.018 eV.", "At a charge of −1, it has 4 Sb at 2.75 Å, where Al had 4 Sb at 2.67 Å.", "With the Fermi level less than 0.11 eV below the conduction-band bottom its energy is below zero, so it would form until it had pushed the Fermi level back."]}, "run_times": {"this_property": ["Our DFT code, r²SCAN single point, 2 runs (8 atoms): 7 s (32 k-points) and 11 s (147 k-points) on 4 vCPUs (AMD EPYC).", "Our DFT code, r²SCAN single point with band energies, 3 runs (8 atoms): from 11 s (5×5×5 k-mesh, bands at 3 k-points) to 20 s (5×5×5 k-mesh, bands at 61 k-points) on 4 vCPUs, summing to 48 s.", "Our DFT code, HSE06 single point with band energies (8 atoms, 75 k-points, bands at 1 k-point): 52 s on 16 vCPUs (AMD EPYC).", "Our DFT code, r²SCAN DFPT Γ-point phonons, permittivity and Born charges with their ground state (8 atoms, 147 k-points, further k-points of its own for the field's response): 71 s on 16 vCPUs (AMD EPYC).", "pydefect, finite-size charge corrections, 7 runs: 2 to 3 s each on 4 vCPUs, summing to 17 s.", "Its runs, timed or not, include those on the perfect crystal, and any on an element, but not those behind its hull of competing phases."]}}